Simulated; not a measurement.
{"formula": "Sc2Nb4Al3C3", "space_group": "C2/c", "property": "plasma frequency and Fermi velocity", "method": {"name": "r²SCAN", "program": "The DFT code and BoltzTraP2 26.3.1", "known_error": "In our tests on 28 metals, its plasma frequencies missed the measured ones by 13% in the median and were mostly too high, most of all in the magnets Fe and FeSn, at 1.7 and 2.6 times the measured."}, "notes": ["BoltzTraP2 interpolated the bands from 3852 irreducible k-points. The sums over the Fermi surface are at 300 K, without spin–orbit coupling. The plasma frequency is Drude's, unscreened. All electrons are taken to have one mean free path λ, which isn't calculated. Correlations that make electrons heavier are left out."], "values": {"plasma_frequency_eV": 2.31, "rms_fermi_velocity_1e5_m_per_s": 2.36, "resistivity_times_mean_free_path_1e-16_ohm_m2": 23.9, "lowest_plasma_frequency_eV": 2.06, "highest_plasma_frequency_eV": 2.56, "resistivity_times_mean_free_path_along_best_axis_1e-16_ohm_m2": 20.0, "resistivity_times_mean_free_path_along_worst_axis_1e-16_ohm_m2": 30.0}, "structure": {"cell": {"a": 9.55, "b": 5.512, "c": 14.422, "beta": 103.23}, "sites": [["Sc", "8f", 0.0451, 0.0802, 0.8991], ["Nb", "8f", 0.1114, 0.4085, 0.0821], ["Nb", "8f", 0.2257, 0.4199, 0.418], ["Al", "4e", 0, 0.4359, 0.25], ["Al", "8f", 0.2399, 0.154, 0.2513], ["C", "4c", 0.25, 0.25, 0], ["C", "8f", 0.0846, 0.2536, 0.5]], "relaxed_in": "r²SCAN", "starting_structure": "a calculated one from the Open Quantum Materials Database"}, "ground_state": {"method": "r²SCAN", "program": "dft", "energy_above_hull_meV_per_atom": 0, "magnetic_order": "none"}, "notes_on_the_results": {"notes": ["The plasma frequency is 2.56 eV at 14° from a, 2.28 along b and 2.06 at 14° from the normal to the ab plane, with a root mean square of 2.31. On their own k-mesh, these sums have 0.56 states per eV and atom at the Fermi level.", "The resistivity times λ is 20.0 × 10⁻¹⁶ Ω m² at 22° from a, 23.9 along b and 30.0 at 2° from [101], with a harmonic mean of 23.9."]}, "run_times": {"this_property": ["r²SCAN single point with band energies, 13 runs (24 atoms, 120 k-points): from 33 s (bands at 61 k-points) to 80 s (bands at 963 k-points) on 16 vCPUs, summing to 12 min.", "BoltzTraP2, band interpolation and Boltzmann transport, 4 runs (24 atoms, 8 bands): from 2 s (61 irreducible k-points) to 8 s (1,214 irreducible k-points) on 4 vCPUs (AMD EPYC), summing to 17 s.", "BoltzTraP2, band interpolation and Boltzmann transport (24 atoms, 8 bands, 3,852 irreducible k-points): 43 s on 32 vCPUs (AMD EPYC).", "Together these used 3.6 vCPU-hours."]}}